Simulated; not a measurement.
{"material": "amorphous Ge₆Te₅₉Se₃₅", "nominal_atomic_percent": {"Ge": 6.0, "Se": 35.0, "Te": 59.0}, "how_its_cells_were_made": "A learned potential (a NEP) cooled 6 melts of about 100 atoms (starting temperature 1200 K) at 0.7 K/ps, under 0.3 GPa, and another, PET-MAD, annealed them. VASP, in r²SCAN+rVV10 without spin, then relaxed each glass's atoms and volume at 0 K. The melts were cooled under a load, which was chosen to bring six trial glasses near their measured densities. So fast a quench leaves more disorder than a real glass has, and the composition may really crystallise or unmix.", "cells": 6, "density": {"method": "The volume that VASP's r²SCAN+rVV10 gave after the learned potential's quench.", "known_error": "It was about 4% under the measured density in 32 chalcogenide glasses and films.", "g_per_cm3": 5.24}, "thermal_conductivity": {"method": "Calculated by the harmonic theory of Allen and Feldman, in r²SCAN+rVV10 without spin, by our plane-wave PAW DFT code. That relaxed each cell's atoms again at its volume, to 0.003 eV/Å, and found its force constants by perturbation theory, at 300 eV and Γ. They were interpolated to 4×4×4 wavevectors, with the long-ranged forces of the Born charges. Those forces are left out in cells 1, 2, 3, 4 and 6, where the filled and empty levels at that k-point, which may be a defect's, lie within 0.5 eV, and the levels there are smeared by 0.05 eV. A mode's diffusivity sums its couplings to the others by the heat flux, and we gave that sum's delta function a Gaussian's standard deviation of 0.28 to 0.29 meV, which is four spacings of the lower half of the modes. The modes have Bose–Einstein statistics, and the structure is frozen at every temperature. Anharmonicity, the long free paths of sound waves, any electrons' heat and a film's interfaces are left out.", "known_error": "It usually reads low, and it failed its check on changes. For about 35 chalcogenide glasses and films at room temperature, it gave a median of about 0.75 of the measured value, and 0.6 to 1.15 for eight in ten. Most bulk selenides read about 0.7, as did Ge₂Sb₂Te₅, the best-measured film, while one laboratory's films and two Te-rich glasses mostly read high. It followed the changes among bulk Ge–Ga–Se glasses, but among like tellurides it did worse than assuming none. Other temperatures are unchecked, and many such glasses soften or crystallise below 600 K.", "numerical_tests": "In tests on about ten chalcogenide cells, another k-point moved the value at 300 K by up to 4%, and the recommended 500 eV by about 1% at most. Leaving out the Born charges' forces lowered it by 2 to 6%. VASP's force constants, with our own sum, gave 7% more in one cell. Twice the atoms moved GeSe₂'s by −1 ± 3%.", "cautions": ["Some of these results are doubtful; see the notes after them."], "at_300_k_w_per_m_k": 0.135, "its_standard_error_over_the_cells": 0.003, "by_cell_at_300_k_w_per_m_k": {"1": 0.134, "2": 0.135, "3": 0.141, "4": 0.144, "5": 0.129, "6": 0.125}, "thermal_diffusivity_at_300_k_mm2_per_s": 0.114, "by_temperature_w_per_m_k": {"100 K": 0.128, "150 K": 0.132, "200 K": 0.133, "250 K": 0.134, "300 K": 0.135, "400 K": 0.135, "500 K": 0.135, "600 K": 0.135}, "notes_on_the_results": {"cautions": ["In cells 2, 3, 4, 5 and 6, some interpolated modes away from Γ are imaginary, and are left out."]}}, "minimum_thermal_conductivity": {"method": "Cahill and Pohl's formula, for comparison, with the speeds of sound from Voigt's averages of VASP's r²SCAN+rVV10 elastic constants. For those a learned potential proposed how the ions follow a strain.", "known_error": "It reads high. For about 35 chalcogenides, the value at 300 K was a median 1.3 times the measured one, and 1.1 to 2.1 for eight in ten. Such cells' Young's moduli average about 14% under the measured ones, so the speeds are probably a little low.", "longitudinal_and_transverse_speeds_km_per_s": [2.11, 1.11], "at_300_k_w_per_m_k": 0.23, "at_high_temperature_w_per_m_k": 0.23}, "thermodynamics": {"method": "Our harmonic sums over the same r²SCAN+rVV10 modes of our DFT code, at constant volume.", "known_error": "They weren't checked against measurements. They leave out anharmonicity, expansion, the glass transition and the configurational entropy.", "heat_capacity_j_per_g_k": {"100 K": 0.186, "150 K": 0.208, "200 K": 0.218, "250 K": 0.223, "300 K": 0.226, "400 K": 0.228, "500 K": 0.23, "600 K": 0.231}, "vibrational_entropy_at_300_k_j_per_k_and_mole_of_atoms": 48.4, "zero_point_energy_mev_per_atom": 19.7}, "vibrations": {"method": "Our sums over the same harmonic r²SCAN+rVV10 modes and Allen–Feldman diffusivities of our DFT code, with the cells pooled. A participation ratio is 1 where all atoms share a mode's energy equally.", "known_error": "They weren't checked against measurements. In four cells of various glasses, VASP's wavenumbers agreed within about 5 cm⁻¹ (root mean square). So small a cell describes the lowest band poorly, and overstates a localised mode's participation ratio.", "columns": ["per cent of the modes", "their mean diffusivity in mm²/s", "per cent of the conductivity at 300 K", "their mean participation ratio at Γ", "per cent of the infrared intensity at Γ, by the Born charges of cell 5"], "by_wavenumber_per_cm": {"0 to 20": [4.2, 0.423, 16.2, 0.42, 1.4], "20 to 40": [12.7, 0.255, 29.4, 0.48, 4.1], "40 to 60": [15.1, 0.176, 23.9, 0.47, 8.9], "60 to 80": [14.1, 0.123, 15.6, 0.43, 12.3], "80 to 100": [11.8, 0.078, 8.3, 0.34, 11.4], "100 to 120": [7.1, 0.044, 2.7, 0.21, 15.0], "120 to 140": [5.0, 0.025, 1.1, 0.12, 6.6], "140 to 160": [6.4, 0.021, 1.2, 0.12, 11.2], "160 to 180": [6.9, 0.017, 1.0, 0.1, 8.3], "180 to 200": [4.5, 0.009, 0.3, 0.07, 2.6], "200 to 220": [4.2, 0.005, 0.2, 0.04, 3.2], "220 to 240": [2.2, 0.002, 0.0, 0.03, 0.9], "240 to 260": [1.8, 0.003, 0.0, 0.05, 7.1], "260 to 280": [1.8, 0.004, 0.1, 0.05, 1.5], "280 to 300": [1.6, 0.003, 0.0, 0.05, 5.3], "300 to 320": [0.4, 0.001, 0.0, 0.05, 0.3], "320 to 340": [0.1, 0.0, 0.0, 0.04, 0.0]}}, "run_times": ["r²SCAN+rVV10 relaxation, perturbation theory and Allen–Feldman sums in our DFT code, 5 runs (100 atoms): 2,612 to 3,321 s each on 16 vCPUs (AMD EPYC).", "r²SCAN+rVV10 relaxation, perturbation theory with a field and Allen–Feldman sums in our DFT code (100 atoms): 2,982 s on 16 vCPUs (AMD EPYC)."]}